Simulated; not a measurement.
{"step": "HCO* → CH* + O*", "covered_by": "O*, 12 in the cell, or 10.7 a nm²", "face": "Mo(110)", "about": "Part of a network of reactions for the thermal atomic layer deposition of Mo on itself. The slab was cut from the crystal at rev-vdW-DF2's lattice (a = 3.149 Å), and is 6.7 Å thick, with its lowest 50% of atoms held. In rev-vdW-DF2's tests of this slab with Cl, CO and an adatom, a finer k-mesh than the energies' moved an energy of adsorption by up to 0.03 eV (1.5%), a wider cell (where the site was the same) by 0.02 eV (0.8%), and more held layers by 0.02 eV (0.9%), where the percentages are of those energies' mean size. ", "method": "Plane-wave PAW DFT in our DFT code. rev-vdW-DF2 made the structures and vibrations, from starts that learned potentials proposed, and r²SCAN+rVV10, optB88-vdW and RPBE are single points on those structures. optB88-vdW is close kin to rev-vdW-DF2, so their agreement shows little. RPBE has no dispersion, so it binds large fragments too weakly, to the slab and to each other. A star marks what is adsorbed. Energies are electronic, with no zero-point energy unless they say so. PET-MAD ran with D3 dispersion. The slab is Mo64, with its lowest 32 atoms held, in a cell of 1.12 nm² by 22.5 Å, with a dipole correction. Its k-mesh is 2×2 shifted for structures and 3×3 for energies, which are extrapolated from a Gaussian smearing of 0.2 eV. Each energy had a search for lower electronic states. rev-vdW-DF2's also tested for a magnet, and the other methods have spin only where it found one. In a bond or a structure the slab's atoms are marked (s) and the layer's (l), and z is from the slab's highest atom under the layer alone. Atoms count as bonded within 1.22 times the sum of their covalent radii plus 0.1 Å, and hollows of different stacking aren't told apart. Wavenumbers are with the slab held still, so by the reduced mass the stretch of a bond to one of its atoms is too low, by up to about half where that atom is much the lighter. The layer is held still too, so the stretch of a heavy atom's bond to one of its light atoms can be several times too low. The layer's copies are spectators, and whatever the equation names is added to them. Every structure has that same count, which stay whole on the slab but are arranged anew, and its energy is taken against the layer alone, as its own search arranged it, which needn't be the lowest way. What is added can squeeze the spectators into the rest of a small cell, which can cost more than on a wide face at this coverage. Only a metal atom that is added, bare or in a complex, may bond to spectators, and not if one of its ligands is their like. Any other bond to one counts as another species, and so as another step. Whether such a layer would form, or last at a process's temperature, isn't tested here. Each reactant and product is at its lowest found, in a cell of its own with the whole layer.", "the_layer_alone_in_rev-vdW-DF2": {"copies_by_their_bonds": {"O to 3 Mo": 11, "O to 4 Mo": 1}}, "search": "The learned potential PET-MAD began 18 scans and 40 guesses with the bonds half made, tried tops in 112 further arrangements of the spectators, and refined the lowest. Another search began from a low pose of HCO* that DFT had relaxed. DFT tried only the lowest few paths, and a lower one may exist. Moves between sites, of the spectators too, are taken to be faster than the step.", "known_errors": ["Against 15 barriers of small molecules on Ru, Rh, Ir and NiAl, derived from measurements (three are those of functionals that match molecular beams, one of them RPBE), the mean absolute error was 0.41 eV (46% of the mean size) in rev-vdW-DF2, 0.50 (55%) in r²SCAN+rVV10, 0.35 (39%) in optB88-vdW and 0.16 (18%) in RPBE. On average rev-vdW-DF2 put the 7 from the gas 0.56 eV (77%) too low, the 5 splittings on the surface 0.29 eV (31%) too low and the 3 recombinations 0.28 eV (22%) too high. In rev-vdW-DF2, 29 differences between them of over 0.2 eV (0.87 on average) were 58% off, and 86% had the right sign. So rev-vdW-DF2 missed our pass mark (0.2 eV and 25%, with differences under 50% off and 85% right in sign). RPBE met it. Trends between faces are barely tested. No measured case had a halogen, a precursor or a large ligand, or was on Mo or a silicide.", "That check is of clean faces. Among spectators only two values were checked, water's binding among O on Ru and CO's barrier to burning among O on Rh (with 0.44 of a layer, against the measured 0.5), and the mean absolute error was 0.18 eV (20% of the mean size) in rev-vdW-DF2, 0.33 (37%) in r²SCAN+rVV10, 0.18 (21%) in optB88-vdW and 0.27 (30%) in RPBE. These are too few for a pass.", "A lower arrangement may exist. A fragment that is no step's reactant has seldom had such a start.", "Of 161 random states and tops on covered faces, a search twice as long from another seed found one lower by over 0.1 eV for 29 (18%), by 1.12 eV at most, and only a higher one for 25. It found one for 1 of the 2 that had none.", "In 14 random cases with no spin in the narrower cells, VASP's r²SCAN+rVV10 gave the saddles' heights over their two ends within 0.008 eV of this program's on average (1.0% of their mean size), and 0.04 eV at worst."], "outcome": "The top is a saddle that was converged on DFT's forces, with a negative curvature along its mode. DFT relaxations from its two sides gave the structures before and after it. Those could stop at 0.05 eV/Å, so either may be a shelf and no true minimum.", "top_above_the_reactants_eV": {"covered": {"rev-vdW-DF2": 0.59, "r²SCAN+rVV10": 0.63, "optB88-vdW": 0.58, "RPBE": 0.65, "range": "0.07 eV, 11% of their mean size (0.05 eV without RPBE)"}, "clean": {"rev-vdW-DF2": 0.3, "r²SCAN+rVV10": 0.29, "optB88-vdW": 0.27, "RPBE": 0.33}}, "top_above_the_products_eV": {"covered": {"rev-vdW-DF2": 1.99, "r²SCAN+rVV10": 2.07, "optB88-vdW": 1.92, "RPBE": 1.93, "range": "0.15 eV, 8% of their mean size (0.15 eV without RPBE)"}, "clean": {"rev-vdW-DF2": 2.14, "r²SCAN+rVV10": 2.3, "optB88-vdW": 2.13, "RPBE": 2.15}}, "reaction_energy_eV": {"covered": {"rev-vdW-DF2": -1.4, "r²SCAN+rVV10": -1.44, "optB88-vdW": -1.35, "RPBE": -1.29, "range": "0.15 eV, 11% of their mean size (0.09 eV without RPBE)", "signs": "agree"}, "clean": {"rev-vdW-DF2": -1.84, "r²SCAN+rVV10": -2.01, "optB88-vdW": -1.86, "RPBE": -1.83}}, "rise_of_the_top_from_the_clean_face_eV": {"r²SCAN+rVV10": 0.77, "optB88-vdW": 0.81, "RPBE": 0.83, "signs": "agree"}, "rates": {"about": "By transition-state theory, at kT/h over the highest in free energy of the top and the two sides, with no tunnelling, diffusion or count of equivalent paths. Where two fragments meet, a constant is per site, and is to be multiplied by both coverages. The adsorbate's atoms vibrate harmonically on a rigid slab, with imaginary modes and those under 50 cm⁻¹ raised to that, which understates the entropy of what is loosely bound. They leave out the layer's own vibrations and the entropy of its arrangements.", "°C": [200, 300, 400], "forward": {"rev-vdW-DF2_zero_point_change_to_the_top_eV": -0.05, "rev-vdW-DF2_prefactor_over_the_top_at_300_°C_per_s": "4.0e+12", "log10_rate_constant_per_s": {"rev-vdW-DF2": [6.7, 7.8, 8.5], "r²SCAN+rVV10": [6.3, 7.4, 8.2], "optB88-vdW": [6.9, 7.9, 8.7], "RPBE": [6.2, 7.3, 8.1], "range": [0.7, 0.6, 0.6], "range_without_RPBE": [0.6, 0.5, 0.5]}}, "backward": {"rev-vdW-DF2_zero_point_change_to_the_top_eV": -0.02, "rev-vdW-DF2_prefactor_over_the_top_at_300_°C_per_s": "1.0e+13", "log10_rate_constant_per_s": {"rev-vdW-DF2": [-8.0, -4.3, -1.7], "r²SCAN+rVV10": [-8.9, -5.1, -2.3], "optB88-vdW": [-7.3, -3.8, -1.2], "RPBE": [-7.4, -3.8, -1.3], "range": [1.6, 1.3, 1.1], "range_without_RPBE": [1.6, 1.3, 1.1]}}}, "in_rev-vdW-DF2": {"apart": {"HCO*": "C to 3 Mo; O to 3 Mo", "CH*": "C to 4 Mo", "O*": "O to 3 Mo"}, "along_the_path": {"before": {"eV_against_the_top_on_the_structures_mesh": -0.59, "parting_C1–O3_Å": 1.38, "bonded": "C to 3 Mo; O to 3 Mo"}, "top": {"eV_against_the_top_on_the_structures_mesh": 0.0, "parting_C1–O3_Å": 1.88, "bonded": "C to 2 Mo; O to 3 Mo"}, "after": {"eV_against_the_top_on_the_structures_mesh": -1.12, "parting_C1–O3_Å": 2.77, "bonded": "C to 3 Mo; O to 3 Mo"}}, "at_the_top": {"bonds_to_the_slab_Å": {"C1–Mo(s)": [2.03, 2.04], "O3–Mo(s)": [2.04, 2.09, 2.2]}, "own_bonds_Å": {"C1–H2": 1.1}, "bader_charge_e": -1.28, "bader_charges_e": {"C1": -0.49, "H2": 0.13, "O3": -0.93}, "work_function_eV": {"the_layer_alone": 5.94, "with_it": 6.04}, "wavenumbers_cm-1": "369i 288 322 407 472 618 688 906 3050", "to_the_nearest_spectators_Å": ["O3–O(l) 2.69", "C1–O(l) 2.76", "O3–O(l) 2.78"], "structure_Å": "C1 0.00 0.00 1.37; H2 0.04 -0.06 2.47; O3 -1.01 1.58 1.23; Mo(s) -1.45 -0.15 -0.04; Mo(s) 1.28 -0.08 -0.22; Mo(s) -2.33 2.45 -0.06; Mo(s) 0.39 2.43 -0.07; O(l) -1.90 4.11 1.09; O(l) 2.55 -1.00 1.07; O(l) -3.79 1.59 1.09"}}, "run_times": ["a search for a fragment's layers with the learned potential PET-MAD (89 atoms): 1,288 s on 16 vCPUs (AMD EPYC).", "anneals by molecular dynamics, and relaxations with a learned potential, and not DFT (76 atoms): 125 s on one shared H100.", "relaxations with a learned potential, and not DFT (76 atoms): 2 s on one shared H100.", "rev-vdW-DF2 relaxation of a slab in our DFT code, 5 runs (76 atoms): 40 to 108 s each on 16 vCPUs (AMD EPYC, Intel Xeon).", "rev-vdW-DF2 single point on a slab in our DFT code, with a search for lower electronic states, 3 runs (76 to 79 atoms): 17 to 500 s each on 16 vCPUs (AMD EPYC, Intel Xeon).", "a search for a fragment's poses with the learned potential PET-MAD (67 atoms): 72 s on 16 vCPUs (AMD EPYC).", "a search for a step's saddles with the learned potential PET-MAD, 4 runs (67 to 79 atoms): 292 to 866 s each on 16 vCPUs (AMD EPYC, Intel Xeon).", "a search for a fragment's poses among spectators with the learned potential PET-MAD (79 atoms): 193 s on 16 vCPUs (AMD EPYC).", "rev-vdW-DF2 search for a saddle and its ends in our DFT code, with the learned potential PET-MAD choosing the steps, 3 runs (79 atoms): 507 to 790 s each on 16 vCPUs (AMD EPYC, Intel Xeon).", "r²SCAN+rVV10 single point on a slab in our DFT code, with a search for lower electronic states, 2 runs (76 to 79 atoms): 117 to 253 s each on 16 vCPUs (AMD EPYC, Intel Xeon).", "optB88-vdW single point on a slab in our DFT code, with a search for lower electronic states, 2 runs (76 to 79 atoms): 35 to 243 s each on 16 vCPUs (AMD EPYC, Intel Xeon).", "RPBE single point on a slab in our DFT code, with a search for lower electronic states, 2 runs (76 to 79 atoms): 31 to 169 s each on 16 vCPUs (AMD EPYC, Intel Xeon).", "rev-vdW-DF2 force constants of an adsorbate by finite differences in our DFT code (79 atoms): 903 s on 16 vCPUs (Intel Xeon)."]}